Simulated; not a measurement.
{"formula": "ZrPd7As2", "space_group": "I4/mmm", "property": "relaxed structure and formation energy", "method": {"name": "r²SCAN", "program": "dft", "known_error": "On compounds other than oxides and halides in our tests, it missed measured formation enthalpies by 0.06 eV per atom and volumes by 1.6% on average. Its competing phases and elements may have used any of our builds. Put on one zero, their energies agreed within 0.13 meV per atom in nine of ten, but about one magnetic run in fifty ended in another state."}, "notes": ["A learned potential took the relaxation's first steps, and DFT finished it. No distortion of lower symmetry was looked for, except any that an order of spins or orbitals brings, so the crystal may be unstable against one.", "The hull is built from a list of measured and predicted phases of these elements, in the same method. Most of those were relaxed by a learned potential and then loosely by DFT, which in a few left the potential's cell as it was.", "In our tests the cohesive energies of 22 transition metals missed by 0.4 eV per atom on average, and a compound carries its elements' errors in proportion.", "The states at the Fermi level are averaged over about 0.1 eV.", "A label such as Pd1 counts that element's sites, in the structure's order.", "Our list of phases has no other structure of this formula, so none was compared."], "structure": {"cell": {"a": 4.071, "c": 19.907}, "sites": [["Zr", "2a", 0, 0, 0], ["Pd", "2b", 0, 0, 0.5], ["Pd", "4d", 0, 0.5, 0.25], ["Pd", "8g", 0, 0.5, 0.0987], ["As", "4e", 0, 0, 0.3255]], "relaxed_in": "r²SCAN", "before_relaxation": {"source": "a calculated one from the Alexandria database", "space_group": "I4/mmm", "cell": {"a": 4.119, "c": 19.978}, "sites": [["Zr", "2a", 0, 0, 0], ["Pd", "2b", 0, 0, 0.5], ["Pd", "4d", 0, 0.5, 0.25], ["Pd", "8g", 0, 0.5, 0.0989], ["As", "4e", 0, 0, 0.3252]]}}, "values": {"formation_energy_eV_per_atom": -0.565, "energy_above_hull_meV_per_atom": 12, "cohesive_energy_eV_per_atom": 4.58, "band_gap_eV": 0.0, "states_at_fermi_level_per_eV_per_atom": 0.45, "unenhanced_sommerfeld_coefficient_mJ_per_K2_per_mol_of_atoms": 1.06, "density_g_per_cm3": 9.92, "volume_Å3_per_atom": 16.5, "magnetic_order": "none", "dimensions_of_bonding": 3, "is_polar": false, "nearest_neighbours_Å": {"Pd–As": 2.53, "Pd–Pd": 2.83, "Zr–Pd": 2.83}, "neighbours": {"Zr": "12 Pd (8 at 2.83 and 4 at 2.88 Å) [cuboctahedron]", "Pd1": "8 Pd at 2.83 Å and 4 Zr at 2.88 Å [cuboctahedron]", "Pd2": "4 As at 2.53 Å and 6 Pd (4 at 2.88 and 2 at 3.01 Å) [PdAs₄ tetrahedron]", "Pd3": "2 As at 2.53 Å (107° apart), 2 Zr at 2.83 Å and 7 Pd (2 at 2.83, 4 at 2.88 and 1 at 3.01 Å)", "As": "8 Pd at 2.53 Å [AsPd₈ cube]"}, "lowest_mixture_of_other_formulas": [{"formula": "ZrPd5As", "space_group": "P4/mmm", "share_of_atoms": 0.622, "formation_energy_eV_per_atom": -0.662, "structure_is_from": "Alexandria"}, {"formula": "Pd5As2", "space_group": "P6_3", "share_of_atoms": 0.337, "formation_energy_eV_per_atom": -0.376, "structure_is_by_analogy": true}, {"formula": "Zr3Pd4As4", "space_group": "Pm", "share_of_atoms": 0.041, "formation_energy_eV_per_atom": -0.934, "structure_is_from": "OQMD"}], "energy_above_that_mixture_meV_per_atom": 12}, "notes_on_the_results": {"notes": ["Through its 4 As, Pd2 shares edges with 6 Pd, and corners with 16 Pd (Pd–As–Pd 107 to 180°). Through its 2 As, Pd3 shares an edge with 1 Pd, and corners with 12 Pd (Pd–As–Pd 69 to 180°). That count leaves out Zr.", "The formation energy is relative to ω-Zr (lower in r²SCAN than its usual form), fcc Pd (ferromagnetic in r²SCAN, unlike the real metal; the moments lower that metal by about 10 meV per Pd atom) and black As (not its usual form).", "No lower state came from starting with parallel or opposed spins."]}, "run_times": {"relaxation_and_ground_state": ["The learned potential PET-MAD, first guess at the structure, which DFT may not use (10 atoms): 12 s on 4 vCPUs (AMD EPYC).", "r²SCAN single point, 9 runs: from 9 s (10 atoms, 243 k-points, light settings) to 35 s (20 atoms, 100 k-points, spin-polarised, light settings) on 4 vCPUs (AMD EPYC), summing to 2.5 min.", "r²SCAN single point, 2 runs (20 atoms, 100 k-points, spin-polarised, light settings): 14 to 24 s each on 16 vCPUs (AMD EPYC).", "r²SCAN relaxation (10 atoms, 243 k-points, 9 steps): 10 s on 16 vCPUs (AMD EPYC).", "r²SCAN single point with band energies (10 atoms, 256 k-points, bands at 157 k-points): 11 s on 16 vCPUs (AMD EPYC).", "Together these used 27 vCPU-minutes."]}}